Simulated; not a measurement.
{"formula": "LiTl3Te2", "space_group": "Ibam", "property": "orbital make-up of the electronic states", "method": {"name": "r²SCAN+rVV10, with Löwdin's projections of the states", "program": "our DFT code", "known_error": "In our tests on 61 crystals, our DFT code and VASP agreed within 0.05 eV on a centre and 1 point on a share nine times in ten, but another choice of orbitals often changes a share by 10 to 60% of itself, and typically moves a centre by 0.1 eV, or by 0.3 for an early metal's d and 0.7 for a metal's p."}, "notes": ["Our DFT code projects the states on free atoms' orbitals, made orthogonal by Löwdin's method, and our own script averages over energy, so counts and shares are approximate.", "A shell's centre is the mean energy of the middle 80% of its filled states, over all its element's atoms, and its marks are the means around their 10% and 90% points. Its count includes its share of the bonds, so a formally empty shell has one too.", "Energies are from the valence-band top, and states are counted down to −17 eV. A shell may have gaps between its marks, so its centre is a mean and needn't be a level. Weight in a distant band can pull a mark far out, and the centre too.", "The shares of the highest filled and the lowest empty state are means over any states that are degenerate with them. Those within 0.3 eV can differ, since a flatter band nearby can outweigh that state.", "The rest of the states lies in shells that aren't named, such as most elements' outer s, or in no orbital, as between the atoms. Most metals' empty p shells aren't projected on, so their neighbours' counts and shares take in part of that weight.", "These states are calculated without spin–orbit coupling, which would split Te 5p and Tl 6p, and could mix or swap the make-up of the band edges."], "caution": "The crystal's structure or ground state is in some doubt; see the notes after the results.", "values": {"filled_shells": {"Tl 6s": {"electrons_per_atom": 1.8, "centre_eV": -5.29, "lower_mark_eV": -7.3, "upper_mark_eV": -1.3}, "Tl 6p": {"electrons_per_atom": 1.2, "centre_eV": null, "lower_mark_eV": null, "upper_mark_eV": -1.2}, "Te 5s": {"electrons_per_atom": 1.7, "centre_eV": -10.69, "lower_mark_eV": -11.8, "upper_mark_eV": -8.1}, "Te 5p": {"electrons_per_atom": 4.5, "centre_eV": -1.97, "lower_mark_eV": -4.6, "upper_mark_eV": -0.8}}, "shares_within_0.3_eV_of_the_valence_band_top_percent": {"Te 5p": 65, "Tl 6s": 22, "Tl 6p": 11, "Te 5s": 1, "the rest": 2}, "shares_within_0.3_eV_of_the_conduction_band_bottom_percent": {"Tl 6p": 66, "Te 5p": 15, "Te 5s": 9, "Tl 6s": 6, "the rest": 4}, "shares_of_the_highest_filled_state_percent": {"Te 5p": 61, "Tl 6s": 32, "Tl 6p": 4, "the rest": 3}, "shares_of_the_lowest_empty_state_percent": {"Tl 6p": 72, "Te 5p": 11, "Te 5s": 11, "Tl 6s": 3, "the rest": 3}}, "structure": {"cell": {"a": 7.419, "b": 14.604, "c": 7.021}, "sites": [["Li", "4a", 0, 0, 0.25], ["Tl", "4b", 0.5, 0, 0.25], ["Tl", "8j", 0.2503, 0.1632, 0], ["Te", "8j", 0.1887, 0.8779, 0]], "relaxed_in": "r²SCAN+rVV10", "starting_structure": "a calculated one from the Alexandria database"}, "ground_state": {"method": "r²SCAN+rVV10", "program": "our DFT code", "energy_above_hull_meV_per_atom": 68, "magnetic_order": "none"}, "notes_on_the_results": {"notes": ["Part of Tl 6p lies far down, among the s bands, which pull its lower mark down to −10.4 eV, and can pull its centre too, which comes out at −3.79 eV, so neither is given as a value.", "The remaining notes are on the crystal's structure and ground state.", "In r²SCAN+rVV10, a gap as narrow as this crystal's is often half the real one, or less."]}, "run_times": {"this_property": ["Our DFT code, r²SCAN+rVV10 single point with density of states (12 atoms, 5×5×5 k-mesh, 9×9×9 k-mesh for the density of states): 52 s on 16 vCPUs (Intel Xeon)."]}}